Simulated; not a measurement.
{"formula": "AuIn", "space_group": "P6_3/mmc", "property": "Bader charges", "method": {"name": "r²SCAN, with Bader's analysis of the density", "program": "our DFT code", "known_error": "In our tests on over 100 crystals, our DFT code's and VASP's mean charges of an element differed by 0.01 e in the median, and by about 0.3 e at most, in perchlorates, where our DFT code's match a calculation with all the electrons."}, "notes": ["A Bader charge is not an oxidation state: in a salt it's usually smaller, and in an alloy it also counts how the atoms share the space.", "Our own script averages the atoms' charges, and gives any maximum of the density on a bond between two like atoms of a non-metal or metalloid to those atoms.", "Electrons between the atoms, as in an electride, count as an atom's unless the density has a maximum there.", "The values leave out spin–orbit coupling."], "structure": {"cell": {"a": 4.28, "c": 5.634}, "sites": [["Au", "2a", 0, 0, 0], ["In", "2c", "1/3", "2/3", 0.25]], "relaxed_in": "r²SCAN", "starting_structure": "a calculated one, made by putting other elements into a structure from the Materials Project or the Crystallography Open Database and relaxing it with the learned potential PET-OMat"}, "values": {"mean_charges_e": {"Au": -0.74, "In": 0.74}, "mean_basin_volumes_Å3": {"Au": 24.5, "In": 20.2}}, "ground_state": {"method": "r²SCAN", "program": "our DFT code", "energy_above_hull_meV_per_atom": 0, "magnetic_order": "none"}, "run_times": {"this_property": ["Our DFT code, r²SCAN single point with Bader charges (4 atoms, 3,072 k-points): 28 s on 4 vCPUs (Intel Xeon)."]}}